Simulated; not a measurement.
{"formula": "Mg2C3", "space_group": "Pnnm", "property": "point defect", "of": {"defect": "Si on C's site", "site": ["C", "4g", 0.207, 0.8827, 0]}, "method": {"name": "HSE06 supercell at one k-point, with the atoms held where r²SCAN left them after a search in PBEsol, and corrected for its size", "program": "VASP 6.6.1, with our DFT code for the band gap and the permittivities, and pydefect 0.10.1 for the correction", "known_error": "This sort of defect wasn't checked systematically, but donors' levels deeper than 0.1 eV were 0.3 eV from measured ones on average, and anion vacancies' 0.5 eV; it binds localised holes less deeply than our study in r²SCAN, by up to 2 eV in the widest gaps."}, "notes": ["An electron that might trap itself beside it wasn't sought. Only the nearest neighbours are listed, so longer bonds may be left out.", "The remaining notes are on the crystal's structure and ground state.", "The gap in r²SCAN is typically 20 to 30% too narrow, by our tests."], "caution": "Some of these results are doubtful; see the notes after them.", "structure": {"cell": {"a": 5.264, "b": 6.401, "c": 3.718}, "sites": [["Mg", "4g", 0.3917, 0.2089, 0], ["C", "2a", 0, 0, 0], ["C", "4g", 0.207, 0.8827, 0]], "relaxed_in": "r²SCAN", "starting_structure": "a calculated one from the Materials Project"}, "values": {"host_band_gap_eV": 2.42, "stable_charges": [1, 0], "transition_levels": [{"charges": "+1/0", "above_valence_band_eV": 0.45, "below_conduction_band_eV": 1.97}]}, "ground_state": {"method": "r²SCAN", "program": "our DFT code", "energy_above_hull_meV_per_atom": 59, "magnetic_order": "none"}, "notes_on_the_results": {"notes": ["Charges from +2 to −2 were calculated, in a supercell of 80 atoms whose images lie 10.5 Å apart. There, at one mean-value k-point, away from Γ, VASP relaxed 15 defect structures with PBEsol, and then, with r²SCAN, the best at each charge that the defect held. A relaxation stops, often at its first step in the second functional, once it is predicted to gain under 4 meV more in the first or 8 meV in the second, and that gain is counted. One that runs out of steps may have up to 50 meV left. The size correction (after Kumagai and Oba) uses a static permittivity of 6.7 to 14.2 by axis. Of two sites it is on the one that is lowest at a charge of 0, by 0.30 eV in PBEsol. Its other charges were started only there, and on another site its levels may differ.", "VASP then ran HSE06 on three of the defect's structures and on the perfect cell, with the atoms held. Those are the states that were stable in r²SCAN or might become so, and the hybrid hasn't tested any other charge. The valence-band top is the perfect cell's highest level, moved by r²SCAN's step from its k-point to the true top, and the gap of 2.4 eV is HSE06's by our DFT code.", "As the Fermi level rises through the gap, the defect's charge goes from +1 to 0. (+1/0) lies 0.45 eV above the valence-band top and 1.97 eV below the conduction-band bottom. No negative state was found to be stable in the gap.", "Counting from the valence-band top, the study from r²SCAN's energies, in the same gap, has (+1/0) at 0.60 eV. That study's energy at a charge of +1 isn't plain r²SCAN's, whose self-interaction tends to spread a carrier. The trapped hole's energy is taken from its orbital, as calculated in the same structure without that carrier.", "At a charge of 0, it has 1 C at 1.76 Å, where C had 1 C at 1.32 Å. At a charge of +1, with one unpaired electron and 45% of the atoms' spin on one Si and one C, it has 1 C at 1.76 Å, where C had 1 C at 1.32 Å.", "At a charge of +1, HSE06 leaves a force of 0.7 eV/Å, net of any in the perfect cell, on an atom, so that state might gain up to some tenths of an eV by relaxing. With self-interaction taken out, the study in r²SCAN traps a hole 0.60 eV from the valence-band top, at a charge of +1. Methods can differ by half an eV or more on such a carrier, even on one structure.", "HSE06 often makes so wide a gap too narrow, by a few tenths of an eV or, in the widest, by over 2 eV, so levels may lie further from one edge or both than is given, and one just inside the true gap may be missed."]}, "run_times": {"this_property": ["Our DFT code, r²SCAN single point (10 atoms, 72 k-points): 3 s on 4 vCPUs (AMD EPYC 9R45).", "Our DFT code, HSE06 single point with band energies (10 atoms, 90 k-points, bands at 3 k-points): 19 s on 16 vCPUs (AMD EPYC).", "Our DFT code, r²SCAN single point with band energies (10 atoms, 192 k-points, bands at 4 k-points): 8 s on 4 vCPUs (Intel Xeon Platinum 8259CL).", "Our DFT code, r²SCAN DFPT Γ-point phonons, permittivity and Born charges with their ground state (10 atoms, 120 k-points, further k-points of its own for the field's response): 36 s on 4 vCPUs (AMD EPYC).", "pydefect, finite-size charge corrections, 25 runs: 2 to 6 s each on 4 vCPUs (AMD EPYC), summing to 78 s.", "Its runs, timed or not, include those on the perfect crystal, and the semilocal search for the defect's structures."]}}